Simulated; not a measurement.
{"formula": "SrAgTeBr", "space_group": "R-3m", "property": "effective masses", "method": {"name": "r²SCAN+rVV10 without spin–orbit coupling or phonons, as the bare bands' conductivity masses, averaged over each edge's carriers at 300 K", "program": "The DFT code and BoltzTraP2 26.3.1", "known_error": "In our tests against HSE06 with spin–orbit coupling, r²SCAN's mean masses were 8% off for the electrons of 12 semiconductors and 13% off for the holes of nine, which were mostly too light."}, "notes": ["A carrier's mass is the harmonic mean over directions.", "The distance to the next band is the least at one k-point, among the states within 0.1 eV of the edge.", "Spin–orbit coupling on its heavy atoms can change the masses markedly.", "Spin–orbit coupling splits a degenerate valence top, and can make the holes' density-of-states mass lighter.", "The remaining notes are on the crystal's structure and ground state.", "r²SCAN+rVV10 puts Cu's and Ag's filled d levels too high, so such a compound's gap is typically 0.6 to 1.1 eV too narrow, and can close.", "With spin–orbit coupling a gap in r²SCAN+rVV10 is usually too narrow, so it needn't be nearer the real one than the gap without."], "values": {"electron_mass_mₑ": 0.26, "electron_masses_by_direction_mₑ": {"in the ab plane": 0.22, "along c": 0.38}, "electron_density_of_states_mass_mₑ": 0.25, "effective_density_of_conduction_states_at_300_K_per_cm3": 3.2e+18, "conduction_bottom_at": "Γ", "distance_to_the_next_conduction_band_eV": 0.22, "hole_mass_mₑ": 1.2, "hole_masses_by_direction_mₑ": {"in the ab plane": 0.78, "along c": 44}, "hole_density_of_states_mass_mₑ": 2.4, "effective_density_of_valence_states_at_300_K_per_cm3": 9.5e+19, "valence_top_at": "Γ", "distance_to_the_next_valence_band_eV": 0.0}, "structure": {"cell": {"a": 4.664, "c": 39.734}, "sites": [["Ag", "6c", 0, 0, 0.1899], ["Sr", "6c", 0, 0, 0.4029], ["Te", "6c", 0, 0, 0.1179], ["Br", "6c", 0, 0, 0.3]], "relaxed_in": "r²SCAN+rVV10", "starting_structure": "a calculated one from the Alexandria database"}, "ground_state": {"method": "r²SCAN+rVV10", "program": "dft", "energy_above_hull_meV_per_atom": 37, "magnetic_order": "none"}, "notes_on_the_results": {"notes": ["Two bands meet at the valence top, to within 5 meV."]}, "run_times": {"this_property": ["r²SCAN+rVV10 single point with band energies, 4 runs (8 atoms, 49 k-points): from 7 s (bands at 19 k-points) to 11 s (bands at 65 k-points) on 4 vCPUs (AMD EPYC), summing to 37 s.", "r²SCAN+rVV10 single point with band energies, 2 runs (8 atoms, 49 k-points, bands at 320 k-points): 10 to 16 s each on 16 vCPUs.", "BoltzTraP2, band interpolation and Boltzmann transport (8 atoms, 7 bands, 170 irreducible k-points): 13 s on 4 vCPUs (AMD EPYC).", "Together these used 10 vCPU-minutes."]}}